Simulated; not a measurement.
{"formula": "La2Ru3Ge5", "space_group": "Ibam", "property": "Bader charges", "method": {"name": "r²SCAN, with Bader's analysis of the density", "program": "our DFT code", "known_error": "In our tests on over 100 crystals, our DFT code's and VASP's mean charges of an element differed by 0.01 e in the median, and by about 0.3 e at most, in perchlorates, where our DFT code's match a calculation with all the electrons."}, "notes": ["Sites are numbered by element in the order of the structure's list, and are given only where an element's atoms differ by 0.05 e or more.", "A Bader charge is not an oxidation state: in a salt it's usually smaller, and in an alloy it also counts how the atoms share the space.", "Our own script averages the atoms' charges, and gives any maximum of the density on a bond between two like atoms of a non-metal or metalloid to those atoms.", "Electrons between the atoms, as in an electride, count as an atom's unless the density has a maximum there."], "caution": "The crystal's structure or ground state is in some doubt; see the notes after the results.", "structure": {"cell": {"a": 10.03, "b": 12.557, "c": 5.929}, "sites": [["La", "8j", 0.2308, 0.3643, 0], ["Ru", "4a", 0, 0, 0.25], ["Ru", "8j", 0.0946, 0.6451, 0], ["Ge", "4b", 0.5, 0, 0.25], ["Ge", "8g", 0, 0.2117, 0.25], ["Ge", "8j", 0.1669, 0.0925, 0]], "relaxed_in": "r²SCAN", "starting_structure": "a calculated one from the Materials Project"}, "values": {"mean_charges_e": {"La": 1.52, "Ru": -0.64, "Ge": -0.22}, "charges_of_unlike_sites_e": {"Ru1": -0.47, "Ru2": -0.73, "Ge1": -0.14, "Ge2": -0.24, "Ge3": -0.24}, "mean_basin_volumes_Å3": {"La": 20.5, "Ru": 19.3, "Ge": 17.6}}, "ground_state": {"method": "r²SCAN", "program": "our DFT code", "energy_above_hull_meV_per_atom": 14, "magnetic_order": "none"}, "notes_on_the_results": {"notes": ["The remaining notes are on the crystal's structure and ground state.", "Learned potentials relaxed some other structures of this formula and put them higher, and DFT didn't calculate them, so one may still be lower."]}, "run_times": {"this_property": ["Our DFT code, r²SCAN single point with Bader charges (20 atoms, 288 k-points): 24 s on 16 vCPUs (AMD EPYC)."]}}